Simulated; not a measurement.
{"formula": "CrMnFeGa", "space_group": "F-43m", "property": "orbital make-up of the electronic states", "method": {"name": "r²SCAN, with Löwdin's projections of the states", "program": "our DFT code", "known_error": "In our tests on 61 crystals, our DFT code and VASP agreed within 0.05 eV on a centre and 1 point on a share nine times in ten, but another choice of orbitals often changes a share by 10 to 60% of itself, and typically moves a centre by 0.1 eV, or by 0.3 for an early metal's d and 0.7 for a metal's p."}, "notes": ["Our DFT code projects the states on free atoms' orbitals, made orthogonal by Löwdin's method, and our own script averages over energy, so counts and shares are approximate.", "A shell's centre is the mean energy of the middle 80% of its filled states, over all its element's atoms, and its marks are the means around their 10% and 90% points. Its count includes its share of the bonds, so a formally empty shell has one too.", "Energies are from the Fermi level, and states are counted down to −12 eV, or −17 for Cr 3d, Ga 4s and Ga 4p. A shell may have gaps between its marks, so its centre is a mean and needn't be a level. Weight in a distant band can pull a mark far out, and the centre too.", "Densities of states are of both spins, and are converged to about 5%, except beside narrow peaks and in dips. Those at the Fermi level are averaged over about 0.1 eV, so beside a steep edge they take in its tail.", "The rest of the states lies in shells that aren't named, such as most elements' outer s, or in no orbital, as between the atoms. Most metals' empty p shells aren't projected on, so their neighbours' counts and shares take in part of that weight.", "The remaining notes are on the crystal's structure and ground state.", "r²SCAN puts the magnetic metals Cr, Fe and Co too low in energy beside many of their compounds, so one that has been made can seem unstable, most of all where that element is among its competing phases.", "r²SCAN can give a metal moments that are too large, or that the real one lacks, and can choose the wrong order."], "values": {"filled_shells": {"Cr 3d": {"electrons_per_atom": 5.1, "centre_eV": -2.5, "lower_mark_eV": -4.5, "upper_mark_eV": -1.2}, "Mn 3d": {"electrons_per_atom": 5.6, "centre_eV": -2.89, "lower_mark_eV": -4.3, "upper_mark_eV": -1.1}, "Fe 3d": {"electrons_per_atom": 6.9, "centre_eV": -1.87, "lower_mark_eV": -3.7, "upper_mark_eV": -0.7}, "Ga 4s": {"electrons_per_atom": 1.2, "centre_eV": -7.45, "lower_mark_eV": -9.2, "upper_mark_eV": -2.8}, "Ga 4p": {"electrons_per_atom": 2.8, "centre_eV": -3.51, "lower_mark_eV": -5.9, "upper_mark_eV": -1.1}}, "states_at_the_fermi_level_per_eV_per_atom": 0.62, "mean_states_per_eV_per_atom_in_ranges_from_the_fermi_level": {"−1.5 to 0 eV": 0.85, "−0.3 to 0 eV": 0.37, "0 to 0.3 eV": 0.65, "0 to 1.5 eV": 0.64}, "shares_at_the_fermi_level_percent": {"Fe 3d": 56, "Cr 3d": 19, "Mn 3d": 10, "Ga 4p": 6, "Ga 4s": 1, "the rest": 8}, "states_at_the_fermi_level_per_eV_per_atom_of_its_element": {"Cr 3d": 0.47, "Mn 3d": 0.26, "Fe 3d": 1.39, "Ga 4s": 0.025, "Ga 4p": 0.15}}, "structure": {"cell": {"a": 5.895}, "sites": [["Cr", "4a", 0, 0, 0], ["Mn", "4c", 0.25, 0.25, 0.25], ["Fe", "4b", 0.5, 0.5, 0.5], ["Ga", "4d", 0.75, 0.75, 0.75]], "relaxed_in": "r²SCAN", "starting_structure": "a calculated one from the Alexandria database"}, "ground_state": {"method": "r²SCAN", "program": "our DFT code", "energy_above_hull_meV_per_atom": 98, "magnetic_order": "ferrimagnetic"}, "notes_on_the_results": {"notes": ["Within 1.5 eV of the Fermi level the density of states, per eV and atom and averaged over about 0.1 eV, is highest (1.58) at −1.15 eV. It stays above half of that from −2.53 to −0.78 eV, which reaches beyond those 1.5 eV. Within 1.5 eV of the Fermi level it is lowest (0.20) at −0.25 eV."]}, "run_times": {"this_property": ["Our DFT code, r²SCAN single point with density of states (4 atoms, 10×10×10 k-mesh, 19×19×19 k-mesh for the density of states, spin-polarised): 76 s on 4 vCPUs (Intel Xeon)."]}}